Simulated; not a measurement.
{"material": "Sn(100) on BaO(001) (rock salt structure)", "family": "metal films on oxides and halides", "design": {"metal": "Sn(100)", "substrate": "BaO(001)"}, "interface": "Sn(100) on BaO(001) (rock salt structure)", "metal_structure": "β-tin", "model": "A clean film on a clean face, at 0 K. It is strained to a common cell with at least six of its atoms to a layer, and never to a smaller one or a multiple of that, even where the two lattices match, so it usually meets the face at many different sites. The work of adhesion is the work to part them, or twice the metal's surface energy if that is less. The contact angle follows from it by the Young–Dupré equation.", "method": "r²SCAN+rVV10 with PAW at 450 eV, in the DFT code. The learned potential PET-MAD searched for the face's reconstruction and the film's placing, and DFT relaxed the lowest that it found, with the ceramic's lower half held and the film's outer layers rigid. There is no dipole correction. Each material's crystal and surface energy, and an insulator's band edges, were calculated once beforehand, and aren't among this design's timed runs.", "check_against_measurements": {"summary": "The work of adhesion was compared with published wetting, mostly read at second hand (Harding 1970, Ogino 1973, Li 1992, Gladkikh 2015, and others). Nearly all is of liquid drops, whose works were divided by 0.78, the median ratio of the liquids' measured tensions to the calculated surface energies. On 46 pairs, changes were 0.73 J/m² off, against 0.84 for predicting none, but changes of substrate alone were no better than predicting none, and Fe, Co and Ni on silica came out about 1 J/m² too low. So the least change is supported only for a change of metal. A single contact angle, fitted to all pairs, does better, at 0.60. Pairs that reacted in the laboratory were left out, though some are allowed here, such as Ti on MgO. The angle was not scored, and the height and the barrier are unchecked. Three pairs that were found later, on Y₂O₃ and BaTiO₃, were missed by 0.4 to 0.6 J/m², and leave those figures nearly as they are. Only 16 of the listed crystals were compared, so the rest are unchecked, as are films of Sb, Bi and compounds.", "properties": {"work of adhesion": {"bar": "missed, with an error in a change of 0.73 J/m² where at most 0.45 was allowed, and 73% of signs right where 80% were needed", "least_change_taken_as_resolved": "0.8 J/m²"}}, "failed": {"a work of adhesion's change between two substrates": "an error in a change of 0.68 J/m², against a bar of 0.45 and 0.60 for predicting no change"}}, "warnings": ["A barrier below about 1 eV may be no barrier at all, since r²SCAN's Fermi level stops near its own conduction edge, which lies up to 0.8 eV below HSE06's."], "caution": "Some of these results are doubtful; see the notes after them.", "work_of_adhesion_J_per_m2": 0.67, "work_to_part_J_per_m2": 0.67, "work_to_part_before_sides_relax_J_per_m2": 1.21, "work_to_part_by_PET_MAD_J_per_m2": 0.44, "given_back_as_sides_relax_J_per_m2": {"film": 0.33, "ceramic": 0.22}, "contact_angle_degrees": 83, "metal_surface_energy_J_per_m2": 0.59, "ceramic_surface_energy_mean_of_both_faces_J_per_m2": 0.56, "first_layer_above_highest_ceramic_atom_angstrom": 2.82, "first_layer_to_nearest_ceramic_atom": {"Sn–Ba": {"least_angstrom": 3.49, "mean_angstrom": 3.6, "film_atoms": 10, "film_atoms_near_the_least": 10, "near_means_within_angstrom": 0.35}, "Sn–O": {"least_angstrom": 2.17, "mean_angstrom": 3.49, "film_atoms": 10, "film_atoms_near_the_least": 3, "near_means_within_angstrom": 0.35}}, "in_the_top_angstrom_of_a_cell_of_the_bare_face": "1 Ba and 1 O", "area_angstrom2": 91.3, "film_principal_strains": [0.0245, -0.0367], "angle_as_laid_between_film_shortest_in_plane_bond_and_face_shortest_repeat_degrees": 0.0, "k_mesh": [3, 3, 1], "electron_barrier_with_HSE06_edges_eV": 0.94, "ceramic_HSE06_gap_on_its_mesh_eV": 3.27, "barrier_range_over_the_middle_atoms_eV": 0.97, "barrier_definition": "The bulk's HSE06 conduction edge, lined up on the electrostatic potential at the slab's middle atoms, less the slab's r²SCAN+rVV10 Fermi level. The range is the span of those atoms' line-ups. That span is between single sites of a thin, relaxed slab, and isn't the mean's error. In 173 test designs the innermost atoms alone moved the mean by at most about 0.25 eV.", "bulk_HSE06_and_r2SCAN_edges_seconds_on_16_CPUs": 16, "structure_relaxed_by_PET_MAD": {"cell_angstrom": [[3.902, 7.803, 0.0], [-7.803, 7.803, 0.0], [0.0, 0.0, 28.844]], "elements": ["Ba", "Ba", "Ba", "Ba", "Ba", "Ba", "O", "O", "O", "O", "O", "O", "Ba", "Ba", "Ba", "Ba", "Ba", "Ba", "O", "O", "O", "O", "O", "O", "Ba", "Ba", "Ba", "Ba", "Ba", "Ba", "O", "O", "O", "O", "O", "O", "Sn", "Sn", "Sn", "Sn", "Sn", "Sn", "Sn", "Sn", "Sn", "Sn", "Sn", "Sn", "Sn", "Sn", "Sn", "Sn", "Sn", "Sn", "Sn", "Sn", "Sn", "Sn", "Sn", "Sn", "Sn", "Sn", "Sn", "Sn", "Sn", "Sn", "Sn", "Sn", "Sn", "Sn", "Sn", "Sn", "Sn", "Sn", "Sn", "Sn"], "positions_angstrom": [[-1.952, 5.848, 5.5], [-1.952, 9.75, 5.5], [-1.952, 13.652, 5.5], [-5.854, 9.75, 5.5], [1.949, 5.848, 5.5], [1.949, 9.75, 5.5], [-3.928, 7.787, 5.596], [-3.928, 11.689, 5.596], [3.875, 7.787, 5.596], [-0.027, 3.886, 5.596], [-0.027, 7.787, 5.596], [-0.027, 11.689, 5.596], [-3.902, 3.902, 8.231], [-3.902, 7.803, 8.231], [-3.902, 11.705, 8.231], [0.0, 0.0, 8.231], [-0.0, 3.902, 8.231], [-0.0, 7.803, 8.231], [-1.951, 5.852, 8.231], [-1.951, 9.754, 8.231], [-5.852, 5.852, 8.231], [-5.852, 9.754, 8.231], [1.951, 5.852, 8.231], [-1.951, 1.951, 8.231], [-1.975, 5.817, 11.101], [-2.084, 9.624, 10.98], [-1.953, 13.858, 11.088], [-5.98, 9.748, 11.159], [1.954, 5.825, 11.124], [2.109, 9.76, 11.013], [-3.893, 7.769, 10.802], [-3.91, 11.646, 11.377], [-7.82, 7.809, 10.808], [0.01, 3.908, 10.804], [-0.027, 7.805, 11.353], [-3.924, 3.892, 11.219], [-1.055, 14.07, 14.578], [-5.789, 9.47, 14.699], [-6.533, 12.52, 14.522], [-7.722, 15.8, 13.513], [-0.176, 11.409, 13.351], [-2.825, 8.328, 14.394], [-3.615, 11.558, 13.53], [-4.048, 14.659, 14.4], [-4.875, 17.673, 14.471], [-5.591, 20.815, 14.563], [-1.841, 5.516, 17.451], [-2.567, 8.666, 17.302], [-3.404, 11.679, 17.509], [-4.194, 14.794, 17.37], [-4.942, 17.942, 17.388], [-0.958, 13.462, 17.409], [-1.716, 16.59, 17.53], [-6.403, 11.991, 17.413], [-7.211, 15.159, 17.496], [-0.135, 10.454, 17.507], [-1.113, 14.212, 20.411], [-5.795, 9.53, 20.411], [-6.575, 12.652, 20.411], [-7.356, 15.773, 20.411], [-0.333, 11.091, 20.411], [-2.479, 7.97, 20.411], [-3.259, 11.091, 20.411], [-4.039, 14.212, 20.411], [-4.82, 17.334, 20.411], [-5.6, 20.455, 20.411], [-1.893, 5.629, 23.344], [-2.674, 8.75, 23.344], [-3.454, 11.871, 23.344], [-4.234, 14.993, 23.344], [-5.015, 18.114, 23.344], [-0.918, 13.432, 23.344], [-1.698, 16.554, 23.344], [-6.38, 11.872, 23.344], [-7.16, 14.993, 23.344], [-0.138, 10.311, 23.344]]}, "structure_relaxed_by_DFT": {"cell_angstrom": [[3.902, 7.803, 0.0], [-7.803, 7.803, 0.0], [0.0, 0.0, 28.844]], "elements": ["Ba", "Ba", "Ba", "Ba", "Ba", "Ba", "O", "O", "O", "O", "O", "O", "Ba", "Ba", "Ba", "Ba", "Ba", "Ba", "O", "O", "O", "O", "O", "O", "Ba", "Ba", "Ba", "Ba", "Ba", "Ba", "O", "O", "O", "O", "O", "O", "Sn", "Sn", "Sn", "Sn", "Sn", "Sn", "Sn", "Sn", "Sn", "Sn", "Sn", "Sn", "Sn", "Sn", "Sn", "Sn", "Sn", "Sn", "Sn", "Sn", "Sn", "Sn", "Sn", "Sn", "Sn", "Sn", "Sn", "Sn", "Sn", "Sn", "Sn", "Sn", "Sn", "Sn", "Sn", "Sn", "Sn", "Sn", "Sn", "Sn"], "positions_angstrom": [[-1.952, 5.848, 5.5], [-1.952, 9.75, 5.5], [-1.952, 13.652, 5.5], [-5.854, 9.75, 5.5], [1.949, 5.848, 5.5], [1.949, 9.75, 5.5], [-3.928, 7.787, 5.596], [-3.928, 11.689, 5.596], [3.875, 7.787, 5.596], [-0.027, 3.886, 5.596], [-0.027, 7.787, 5.596], [-0.027, 11.689, 5.596], [-3.902, 3.902, 8.231], [-3.902, 7.803, 8.231], [-3.902, 11.705, 8.231], [0.0, 0.0, 8.231], [0.0, 3.902, 8.231], [0.0, 7.803, 8.231], [-1.951, 5.852, 8.231], [-1.951, 9.754, 8.231], [-5.852, 5.852, 8.231], [-5.852, 9.754, 8.231], [1.951, 5.852, 8.231], [-1.951, 1.951, 8.231], [-1.96, 5.818, 11.088], [-2.072, 9.629, 11.012], [-1.952, 13.858, 11.085], [-5.97, 9.743, 11.149], [1.972, 5.827, 11.124], [2.102, 9.767, 11.029], [-3.933, 7.817, 10.787], [-3.916, 11.64, 11.359], [-7.826, 7.83, 10.782], [-0.018, 3.938, 10.788], [0.0, 7.79, 11.346], [-3.929, 3.937, 11.197], [-1.064, 14.123, 14.553], [-5.773, 9.446, 14.725], [-6.563, 12.481, 14.474], [-7.672, 15.753, 13.522], [-0.22, 11.447, 13.34], [-2.8, 8.339, 14.347], [-3.618, 11.58, 13.528], [-4.07, 14.7, 14.307], [-4.849, 17.737, 14.455], [-5.623, 20.823, 14.533], [-1.815, 5.475, 17.388], [-2.549, 8.629, 17.246], [-3.391, 11.646, 17.364], [-4.176, 14.761, 17.248], [-4.929, 17.898, 17.339], [-0.951, 13.446, 17.36], [-1.7, 16.584, 17.506], [-6.404, 11.99, 17.349], [-7.211, 15.169, 17.363], [-0.133, 10.445, 17.382], [-1.107, 14.214, 20.33], [-5.789, 9.532, 20.33], [-6.569, 12.653, 20.33], [-7.349, 15.775, 20.33], [-0.326, 11.093, 20.33], [-2.472, 7.971, 20.33], [-3.253, 11.093, 20.33], [-4.033, 14.214, 20.33], [-4.813, 17.335, 20.33], [-5.594, 20.457, 20.33], [-1.887, 5.63, 23.263], [-2.667, 8.752, 23.263], [-3.448, 11.873, 23.263], [-4.228, 14.994, 23.263], [-5.008, 18.116, 23.263], [-0.912, 13.434, 23.263], [-1.692, 16.555, 23.263], [-6.374, 11.873, 23.263], [-7.154, 14.994, 23.263], [-0.131, 10.312, 23.263]]}, "notes_on_the_results": {"warnings": ["The first layer has been pulled out of shape. For 1 of its 10 Sn, the nearest atom of the film's other layers is 4.16 Å away, against 3.04 Å as it was laid. Parting the film just behind that layer wasn't calculated.", "The ceramic's top, from which the height is taken, is at its highest O, and 0.41 Å above the bare face's. Of the atoms in its outer 1 Å, 3 of 6 O have risen by 0.34 to 0.50 Å and 4 of 6 Ba have risen by 0.13 to 0.19 Å. The rest have kept their heights within 0.1 Å."]}, "run_times": ["search of a film's placings with PET-MAD (76 atoms): 48 s on 16 vCPUs (AMD EPYC).", "r²SCAN+rVV10 relaxation of a slab, 5 runs (36 to 76 atoms): 41 to 455 s each on 16 vCPUs (AMD EPYC, Intel Xeon).", "r²SCAN+rVV10 levels of a slab (76 atoms): 71 s on 16 vCPUs (AMD EPYC)."]}